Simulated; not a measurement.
{"formula": "Ti4Ir3Cu", "space_group": "Fmmm", "property": "relaxed structure and formation energy", "method": {"name": "r²SCAN", "program": "dft", "known_error": "On alloys and other crystals with few anions or none in our tests, it missed measured formation enthalpies by 0.05 eV per atom and volumes by 1.5% on average. Its competing phases and elements may have used any of our builds. Put on one zero, their energies agreed within 0.13 meV per atom in nine of ten, but about one magnetic run in fifty ended in another state."}, "notes": ["A learned potential took the relaxation's first steps, and DFT finished it. No distortion of lower symmetry was looked for, except any that an order of spins or orbitals brings, so the crystal may be unstable against one.", "The values with spin–orbit coupling rest on a further run, with no atom moved. All the others leave it out.", "The hull is built from a list of measured and predicted phases of these elements, in the same method. Most of those were relaxed by a learned potential and then loosely by DFT, which in a few left the potential's cell as it was.", "In our tests the cohesive energies of 22 transition metals missed by 0.4 eV per atom on average, and a compound carries its elements' errors in proportion.", "The states at the Fermi level are averaged over about 0.1 eV.", "A label such as Ir1 counts that element's sites, in the structure's order.", "The formation energy is relative to ω-Ti (lower in r²SCAN than its usual form), fcc Ir and fcc Cu.", "Our list of phases has no other structure of this formula, so none was compared."], "values": {"formation_energy_eV_per_atom": -0.752, "energy_above_hull_meV_per_atom": 20, "cohesive_energy_eV_per_atom": 6.25, "band_gap_eV": 0.0, "states_at_fermi_level_per_eV_per_atom": 0.7, "unenhanced_sommerfeld_coefficient_mJ_per_K2_per_mol_of_atoms": 1.64, "density_g_per_cm3": 11.75, "volume_Å3_per_atom": 14.7, "magnetic_order": "none", "formation_energy_with_spin_orbit_eV_per_atom": -0.749, "band_gap_with_spin_orbit_eV": 0.0, "states_at_fermi_level_with_spin_orbit_per_eV_per_atom": 0.7, "dimensions_of_bonding": 3, "is_polar": false, "nearest_neighbours_Å": {"Ti–Ir": 2.66, "Ti–Cu": 2.68}, "neighbours": {"Ti": "6 Ir (2 at 2.66, 2 at 2.68 and 2 at 2.72 Å), 2 Cu at 2.68 Å and 6 Ti (4 at 2.93 to 2.97 and 2 at 3.36 Å)", "Ir1": "8 Ti at 2.68 Å, 2 Cu at 2.97 Å and 2 Ir at 3.00 Å", "Ir2": "8 Ti (4 at 2.66 and 4 at 2.72 Å), 1 Cu at 2.89 Å and 3 Ir (2 at 2.97 and 1 at 3.00 Å)", "Cu": "8 Ti at 2.68 Å and 4 Ir (2 at 2.89 and 2 at 2.97 Å)"}, "lowest_mixture_of_other_formulas": [{"formula": "TiIr", "space_group": "Cmmm", "share_of_atoms": 0.562, "formation_energy_eV_per_atom": -0.957, "structure_is_from": "OQMD"}, {"formula": "Ti2Ir", "space_group": "I4/mmm", "share_of_atoms": 0.281, "formation_energy_eV_per_atom": -0.781, "structure_is_by_analogy": true}, {"formula": "TiCu4", "space_group": "Pnma", "share_of_atoms": 0.156, "formation_energy_eV_per_atom": -0.091, "structure_is_from": "the Materials Project"}], "energy_above_that_mixture_meV_per_atom": 20}, "structure": {"cell": {"a": 5.934, "b": 6.73, "c": 11.777}, "sites": [["Ti", "16j", 0.25, 0.25, 0.1243], ["Ir", "4a", 0, 0, 0], ["Ir", "8i", 0, 0, 0.255], ["Cu", "4b", 0, 0, 0.5]], "relaxed_in": "r²SCAN", "before_relaxation": {"source": "a calculated one from the Alexandria database", "space_group": "Fmmm", "cell": {"a": 5.962, "b": 6.773, "c": 11.863}, "sites": [["Ti", "16j", 0.25, 0.25, 0.1244], ["Ir", "4a", 0, 0, 0], ["Ir", "8i", 0, 0, 0.2548], ["Cu", "4b", 0, 0, 0.5]]}}, "notes_on_the_results": {"notes": ["No lower state came from starting with parallel or opposed spins."]}, "run_times": {"relaxation_and_ground_state": ["The learned potential PET-MAD, first guess at the structure, which DFT may not use (8 atoms): 12 s on 4 vCPUs (AMD EPYC).", "r²SCAN single point, 10 runs (8 atoms): from 9 s (252 k-points, light settings) to 28 s (252 k-points, spin-polarised, light settings) on 4 vCPUs (AMD EPYC), summing to 3.0 min.", "r²SCAN single point, 2 runs (16 atoms, 144 k-points, spin-polarised, light settings): 13 to 16 s each on 16 vCPUs (AMD EPYC).", "r²SCAN relaxation, 2 runs (8 atoms): 10 s (320 k-points, 7 steps) and 15 s (720 k-points, 5 steps) on 16 vCPUs (AMD EPYC).", "r²SCAN single point with band energies (8 atoms, 384 k-points, bands at 304 k-points): 12 s on 16 vCPUs (AMD EPYC).", "r²SCAN single point with density of states (8 atoms, 189 k-points, 1,512-point k-mesh for the density of states): 9 s on 16 vCPUs (AMD EPYC).", "r²SCAN+SOC single point with density of states (8 atoms, 189 k-points, 1,512-point k-mesh for the density of states): 28 s on 16 vCPUs (AMD EPYC).", "Together these used 40 vCPU-minutes."]}}